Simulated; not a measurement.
{"formula": "Ni5(SeO3)4Br2", "space_group": "P-1", "property": "band gap and magnetic moments under pressure", "method": {"name": "r²SCAN+U (U = 2.4 eV on Ni), from cells of slightly less and more volume with the shape and atoms relaxed, at 0 K", "program": "dft", "known_error": "In our tests of r²SCAN on nine mostly stiff crystals without moments, the gap's dE/d ln V was on average 1.0 eV from the measured one and its dE/dP 7 meV per GPa, though a soft crystal's error per GPa can be many times that, and those tests say nothing of a magnet's slopes."}, "notes": ["The remaining notes are on the crystal's structure and ground state.", "In our tests on oxides of divalent Mn or Ni, the gap in r²SCAN with a U was mostly too narrow, by up to 1.8 eV.", "r²SCAN+U can choose the wrong magnetic order, or give one to a crystal that really has none."], "caution": "Some of these results are doubtful; see the notes after them.", "values": {"gap_slope_with_pressure_meV_per_GPa": null, "gap_slope_with_log_volume_eV": null, "least_direct_gap_slope_with_log_volume_eV": null, "log_moment_slope_with_log_volume": 0.05, "hydrostatic_bulk_modulus_GPa": 54.5}, "structure": {"cell": {"a": 6.451, "b": 7.652, "c": 7.696, "alpha": 68.07, "beta": 74.02, "gamma": 81.64}, "sites": [["Ni", "1a", 0, 0, 0], ["Ni", "2i", 0.1314, 0.6913, 0.4173], ["Ni", "2i", 0.3232, 0.8748, 0.6474], ["Se", "2i", 0.206, 0.1652, 0.23], ["Se", "2i", 0.3401, 0.3058, 0.6888], ["Br", "2i", 0.2014, 0.6649, 0.0228], ["O", "2i", 0.0413, 0.7991, 0.63], ["O", "2i", 0.1633, 0.4049, 0.5438], ["O", "2i", 0.1598, 0.9596, 0.2097], ["O", "2i", 0.2657, 0.0775, 0.7826], ["O", "2i", 0.3595, 0.0934, 0.3934], ["O", "2i", 0.4223, 0.7006, 0.4773]], "relaxed_in": "r²SCAN+U (U = 2.4 eV on Ni)", "starting_structure": "a measured one from the Crystallography Open Database"}, "ground_state": {"method": "r²SCAN+U", "program": "dft", "energy_above_hull_meV_per_atom": 0, "band_gap_eV": 3.27, "magnetic_order": "antiferromagnetic"}, "notes_on_the_results": {"notes": ["With 2% less and more volume (steps of 0.02 in ln V), and the shape and atoms relaxed, in the same magnetic order, the pressure changes by +1.17 and −1.02 GPa, which is a bulk modulus of 54.5 GPa. Each 1% of volume changes a by 0.13%, b by 0.36% and c by 0.50%, and the angles too.", "The r²SCAN+U gap changes by −48 meV when squeezed and by +34 meV when stretched. Those make no single slope. The squeezed side alone gives a dE/d ln V of 2.42 eV and the stretched side 1.71, and neither counts as a result.", "The least direct gap changes by −50 meV when squeezed and by +35 meV when stretched. Those make no single slope. The squeezed side alone gives a dE/d ln V of 2.48 eV and the stretched side 1.74, and neither counts as a result.", "The integral of the spin density's size, which is 0.43 μB per atom, changes by −0.11% when squeezed and by +0.11% when stretched, so d ln m/d ln V is 0.05."]}, "run_times": {"this_property": ["r²SCAN+U relaxation in a fixed cell, 11 runs (46 atoms, 72 k-points, spin-polarised): from 95 s (2 steps) to 4.1 min (6 steps) on 16 vCPUs (AMD EPYC), summing to 30 min.", "r²SCAN+U single point with band energies, 3 runs (46 atoms, 72 k-points, bands at 66 k-points, spin-polarised): 2.2 to 3.2 min each on 16 vCPUs (AMD EPYC), summing to 7.9 min.", "Together these used 10 vCPU-hours."]}}